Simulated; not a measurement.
{"formula": "Zn3GaO4", "space_group": "I-42m", "property": "optical response and colour of a metal", "method": {"name": "r²SCAN", "program": "dft", "known_error": "In our tests on 21 metals, its reflectance near 633 nm missed the measured one by 4 percentage points in the median, but by 19 to 28 in copper, TiN and AuAl₂, and in an earlier test by 38 in VN."}, "notes": ["The spectrum is that of independent particles, without local fields or spin–orbit coupling. The free electrons' damping isn't calculated, but taken as 0.1 eV. The transitions between bands are smeared by 0.1 eV, and their lifetimes, which would smooth peaks and dips, are left out.", "A reflectance is a flat surface's at normal incidence, and the colour is that of its mirror reflection in daylight. They and ε are means over polarisations. The film is free-standing and has that mean ε, and the sunlight is AM1.5G. The sphere is far smaller than the wavelength, and a value for a range is a mean over photon energy. The dip is the lowest clear local minimum from 390 to 750 nm, and its place is only rough.", "The lowest plasmon is taken as the first energy at which ε₁ rises through zero with an ε₂ under 2, or under 5 if that zero is sharp. The strongest peak of energy loss can lie far higher."], "values": {"unscreened_plasma_energy_of_free_electrons_eV": 3.94, "least_unscreened_plasma_energy_over_polarisations_eV": 3.89, "polarisation_of_plasmon_and_onset": "none, as they are those of the mean ε", "lowest_plasmon_eV": 2.11, "interband_onset_eV": null, "width_of_clear_window_above_plasmon_eV": 3.01, "reflectance_percent": {"450 nm": 1, "550 nm": 4, "633 nm": 66, "650 nm": 72}, "permittivity_at_633_nm": {"ε1": -0.59, "ε2": 0.26}, "dip_in_reflectance": {"wavelength_nm": 500, "reflectance_percent": 0}, "interband_ε2": {"0.5 eV": 0.33, "0.75 eV": 0.09, "1 eV": 0.04, "1.25 eV": 0.06, "1.5 eV": 0.08, "2 eV": 0.05, "3 eV": 0.03, "5 eV": 0.86}, "plasmonic_quality_−ε1/ε2_at_633_nm": 2.2, "colour_CIELAB": {"L*": 48, "a*": 60, "b*": 64, "C*": 88}, "sunlight_absorbed_by_an_opaque_piece_percent": 41, "daylight_through_a_10_nm_film_percent": 98, "width_of_hyperbolic_range_eV": 0.0, "absorption_of_a_small_sphere_in_water_um2_per_um3": {"400 to 700 nm": 3.3, "700 to 1350 nm": 56}, "mean_interband_ε2_from_800_to_2500_nm": 0.09}, "structure": {"cell": {"a": 4.597, "c": 9.18}, "sites": [["Zn", "2a", 0, 0, 0], ["Zn", "4d", 0, 0.5, 0.25], ["Ga", "2b", 0, 0, 0.5], ["O", "8i", 0.238, 0.238, 0.3801]], "relaxed_in": "r²SCAN", "starting_structure": "a calculated one from the Alexandria database"}, "ground_state": {"method": "r²SCAN", "program": "dft", "energy_above_hull_meV_per_atom": 132, "magnetic_order": "none"}, "notes_on_the_results": {"notes": ["The free electrons' plasma energy is 3.94 eV (4.0 across c and 3.9 along c). With the transitions between bands, the lowest plasmon lies at 2.11 eV, where the mean ε₁ rises through zero and ε₂, with the free electrons' part, is 0.21.", "The mean ε₂ of the transitions between bands is already over 1 at 0.3 eV, the lowest energy that is looked at, so no onset is given. But it falls under 1 higher up. Counting only energies below 5 eV, it stays there longest from 0.38 eV, and that stretch ends at 5.12 eV. It stays under 1 from the plasmon up to 5.12 eV, which is a clear window of 3.01 eV.", "Between 0.5 and 5 eV, a small sphere of it in water absorbs with its most prominent peak at 1.50 eV, where its cross-section for each volume is 296 μm² per μm³ and ε is −3.5 + 0.53i. The sphere's plasmon needs ε₁ near −3.5 and a small ε₂."]}, "run_times": {"this_property": ["r²SCAN single point with independent-particle optics (8 atoms, 600 k-points, 32 empty bands): 24 min on 4 vCPUs (AMD EPYC)."]}}